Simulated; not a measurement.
{"formula": "Sc6Cu2Ag", "space_group": "Immm", "property": "magnetic ground state among collinear orders", "method": {"name": "r²SCAN", "program": "dft", "known_error": "On metals with no moment on V to Ni or in an f shell in our tests, it told rightly whether a magnet has a net moment or is an antiferromagnet in 4 of 7, gave moments to 7 of 18 that have no magnetic order, and made weak magnets' moments several times too large. Its competing phases and elements may have used any of our builds. Put on one zero, their energies agreed within 0.13 meV per atom in nine of ten, but about one magnetic run in fifty ended in another state."}, "notes": ["The moments are spins alone, and a site's is that within a sphere whose radius is about 0.4 of its atom's shortest bond.", "A label such as Sc3 counts that element's sites, in the structure's order."], "caution": "Some of these results are doubtful; see the notes after them.", "values": {"magnetic_order": "ferromagnetic", "kind_of_order_is_decided_in_this_method": false, "net_moment_μB_per_formula_unit": 0.46, "magnetisation_T": 0.029, "site_moments_μB": {"Sc3": 0.07}, "spin_polarisation_at_fermi_level_percent": -2, "list_of_orders": [{"order": "parallel spins", "energy_meV_per_magnetic_atom": -1.6}, {"order": "no moments", "energy_meV_per_magnetic_atom": 0}]}, "structure": {"cell": {"a": 8.872, "b": 9.025, "c": 9.203}, "sites": [["Sc", "8l", 0, 0.2148, 0.1761], ["Sc", "8m", 0.2959, 0, 0.24], ["Sc", "8n", 0.3157, 0.2789, 0], ["Cu", "4e", 0.1388, 0, 0], ["Cu", "4i", 0, 0, 0.3716], ["Ag", "2b", 0, 0.5, 0.5], ["Ag", "2d", 0.5, 0, 0.5]], "relaxed_in": "r²SCAN", "starting_structure": "a calculated one from the Alexandria database"}, "ground_state": {"method": "r²SCAN", "program": "dft", "energy_above_hull_meV_per_atom": 42}, "notes_on_the_results": {"notes": ["By their coarse meshes of k-points, the list's energies can be several meV off.", "The polarisation is averaged over about 0.1 eV, and is negative since it favours the minority spin.", "The magnetic order is undecided, since the lowest states are too close to rank with confidence. One of them has no moments, and the values are for another. DFT often gives a metal weak moments that the real one lacks, so this one's may not be real.", "This is the lowest state found from eight collinear starts. The list's distances and energies, per magnetic atom, are from rougher runs with fewer k-points, on the structure relaxed from parallel spins. With the full k-points, and relaxed only where that promised a gain, the best other state lies 1.3 meV per magnetic atom higher. Most of the moment lies outside the spheres of the atoms that count as magnetic, so these energies aren't couplings between those atoms' spins. The atoms that count as magnetic here are 1/3 of the Sc."]}}